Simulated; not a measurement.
{"formula": "AgZn2AlSe4", "space_group": "I-42m", "property": "surface energy and band edges", "of": {"face": "(1 1 0)", "terminations": ["AgAlSe2, with Se at 1.91 Å beneath it as cut", "Se, with 2 Zn at 0.14 Å beneath it as cut"]}, "method": {"name": "r²SCAN on a slab, with HSE06 for the band edges that are marked so", "program": "dft", "known_error": "In our tests on ten faces, ionisation energies were on average 0.4 eV off in HSE06 and 0.8 in r²SCAN, and up to 1.1 and 1.7 too low (MgO), and seven faces' affinities 0.3 and 0.4 eV off on average, and up to 0.9 and 1.2; the surface energy is untested."}, "notes": ["The cut breaks 4.3 Zn–Se (2.47 Å), 2.2 Ag–Se (2.63 Å) and 2.2 Al–Se (2.40 Å) bonds per nm², for the two new faces together.", "The slab's two sides differ, so its energy and stress are their means, and any pair of numbers is in the order of the terminations.", "The slab is bare and stoichiometric. A learned potential (PET-OMat) chose its cut and starting positions, from which r²SCAN relaxed it, with its middle held. A reconstruction may have been missed.", "The remaining notes are on the crystal's structure and ground state.", "r²SCAN puts Cu's and Ag's filled d levels too high, so such a compound's gap is typically 0.6 to 1.1 eV too narrow, and can close."], "structure": {"cell": {"a": 5.813, "c": 11.202}, "sites": [["Ag", "2a", 0, 0, 0], ["Zn", "4d", 0, 0.5, 0.25], ["Al", "2b", 0, 0, 0.5], ["Se", "8i", 0.2328, 0.2328, 0.3714]], "relaxed_in": "r²SCAN", "starting_structure": "a calculated one, made by putting other elements into a structure from the Materials Project or the Crystallography Open Database and relaxing it with the learned potential PET-OMat", "slab": {"atoms": 40, "thickness_A": 20.6, "surface_cell": {"a": 6.95, "b": 6.95, "gamma": 107.5}}}, "values": {"mean_surface_energy_J_per_m2": 0.42, "ionisation_energy_eV": [5.82, 6.02], "electron_affinity_eV": [4.16, 4.35], "ionisation_energy_hse06_eV": [6.21, 6.4], "electron_affinity_hse06_eV": [3.99, 4.19], "mean_tensile_surface_stress_averaged_over_directions_N_per_m": 0.5, "outer_atoms_move_out_from_slab_middle_A": [{"Al": -0.54, "Se": 0.13, "Ag": -0.49}, {"Se": 0.41}]}, "ground_state": {"method": "r²SCAN", "program": "dft", "energy_above_hull_meV_per_atom": 10, "magnetic_order": "none"}, "run_times": {"this_property": ["The learned potential PET-OMat, first guess at the structure, which DFT may not use (8 atoms): 8 s on 4 vCPUs (AMD EPYC).", "The learned potential PET-OMat, screening and relaxations of candidate slabs, 3 runs (at most 128 atoms): from 37 s (1 face) to 4.5 min (13 faces) on 16 vCPUs, summing to 6.5 min.", "r²SCAN single point, 3 runs (cell with vacuum): from 25 s (40 atoms, 9 k-points) to 86 s (64 atoms, 8 k-points) on 16 vCPUs (Intel Xeon), summing to 2.4 min.", "r²SCAN single point, 5 runs (cell with vacuum): from 26 s (24 atoms, 4 k-points) to 96 s (32 atoms, 16 k-points) on 4 vCPUs (Intel Xeon), summing to 4.5 min.", "r²SCAN single point, 5 runs: from 5 s (8 atoms, 54 k-points) to 3.5 min (48 atoms, 8 k-points, cell with vacuum) on 4 vCPUs, summing to 4.5 min.", "r²SCAN relaxation in a fixed cell, 2 runs (cell with vacuum, 5 steps): 24 s (24 atoms, 9 k-points) and 42 s (48 atoms, 6 k-points) on 16 vCPUs (AMD EPYC).", "r²SCAN relaxation in a fixed cell, 4 runs (cell with vacuum): from 24 s (32 atoms, 9 k-points, 2 steps) to 1.9 min (64 atoms, 6 k-points, 5 steps) on 16 vCPUs (Intel Xeon), summing to 3.7 min.", "r²SCAN single point with band energies, 3 runs (cell with vacuum): from 82 s (32 atoms, 16 k-points, bands at 28 k-points) to 3.0 min (64 atoms, 8 k-points, bands at 18 k-points) on 16 vCPUs (Intel Xeon), summing to 6.3 min.", "r²SCAN single point with band energies (8 atoms, 75 k-points, bands at 1 k-point): 9 s on 4 vCPUs (Intel Xeon).", "HSE06 single point with band energies (8 atoms, 75 k-points, bands at 3 k-points): 27 s on 16 vCPUs (Intel Xeon).", "HSE06 single point, 3 runs (cell with vacuum): from 61 s (24 atoms, 4 k-points) to 4.5 min (48 atoms, 3 k-points) on 16 vCPUs (Intel Xeon), summing to 7.5 min.", "Together these used 8.1 vCPU-hours.", "These runs were for 3 cuts of its faces together."]}}